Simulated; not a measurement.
{"formula": "BeTe", "space_group": "P6_3mc", "property": "point defect", "of": {"defect": "F on Te's site"}, "method": {"name": "HSE06 supercell at one k-point, with the atoms held where r²SCAN left them after a search in PBEsol, and corrected for its size", "program": "VASP 6.6.1, with our DFT code for the band gap and the permittivities, and pydefect 0.10.1 for the correction"}, "notes": ["Charges from +1 to −1 were calculated, in a supercell of 48 atoms whose images lie 10.3 Å apart. There, at one mean-value k-point, away from Γ, VASP relaxed eleven defect structures with PBEsol, and then, with r²SCAN, the best at each charge that the defect held. A relaxation stops, often at its first step in the second functional, once it is predicted to gain under 4 meV more in the first or 8 meV in the second, and that gain is counted. One that runs out of steps may have up to 50 meV left. The size correction (after Kumagai and Oba) uses a static permittivity of 7.9 to 8.3 by axis.", "Only the nearest neighbours are listed, so longer bonds may be left out.", "The remaining notes are on the crystal's structure and ground state.", "The gap in r²SCAN is typically 20 to 30% too narrow, by our tests.", "With spin–orbit coupling a gap in r²SCAN is usually too narrow, so it needn't be nearer the real one than the gap without."], "caution": "Some of these results are doubtful; see the notes after them.", "structure": {"cell": {"a": 3.987, "c": 6.582}, "sites": [["Be", "2b", "1/3", "2/3", 0], ["Te", "2b", "1/3", "2/3", 0.3736]], "relaxed_in": "r²SCAN", "starting_structure": "a calculated one from the Materials Project"}, "values": {"host_band_gap_eV": 2.92, "stable_charges": [1, -1], "further_charges_may_be_stable": true, "transition_levels": [{"charges": "+1/-1", "above_valence_band_eV": 1.86, "below_conduction_band_eV": 1.06}]}, "ground_state": {"method": "r²SCAN", "program": "our DFT code", "energy_above_hull_meV_per_atom": 6, "magnetic_order": "none"}, "notes_on_the_results": {"notes": ["VASP then ran HSE06 on three of the defect's structures and on the perfect cell, with the atoms held. Those are the states that were stable in r²SCAN or might become so, and the hybrid hasn't tested any other charge. The valence-band top is the perfect cell's highest level, moved by r²SCAN's step from its k-point to the true top, and the gap of 2.9 eV is HSE06's by our DFT code. These values leave out spin–orbit coupling, which narrows the ground state's gap by 0.29 eV.", "As the Fermi level rises through the gap, the defect's charge goes from +1 to −1. (+1/−1) lies 1.86 eV above the valence-band top and 1.06 eV below the conduction-band bottom. It takes more than one electron at once, but there the charge 0 lies 0.02 eV higher, so near that a negative U isn't shown.", "Counting from the valence-band top, the study from r²SCAN's energies, in the same gap, has (+1/0) at 1.79 eV; (0/−1) at 1.84 eV.", "At a charge of +1, it has 2 Be at 1.63 Å, where Te had 4 Be at 2.45 Å (of which 2 Be are now 3.64 to 3.76 Å away), and lies 1.0 Å off the site. At a charge of −1, it has 2 Be at 1.60 Å, where Te had 4 Be at 2.45 Å (of which 2 Be are now 3.05 to 3.18 Å away), and lies 1.2 Å off the site, and one Be atom has moved 1.4 Å off its site.", "HSE06 often makes so wide a gap too narrow, by a few tenths of an eV or, in the widest, by over 2 eV, so levels may lie further from one edge or both than is given, and one just inside the true gap may be missed.", "The remaining notes are on the crystal's structure and ground state.", "The crystal lies 6 meV per atom above another structure of this formula, one from the Materials Project in space group F-43m."], "on_the_method": {"known_error": "Twenty donors' levels were 0.13 eV from measured ones on average, but the eight deeper than 0.1 eV were 0.3 off and the worst 1.2."}}, "run_times": {"this_property": ["Our DFT code, r²SCAN single point (4 atoms, 144 k-points): 3 s on 4 vCPUs (AMD EPYC).", "Our DFT code, HSE06 single point (4 atoms, 144 k-points): 9 s on 16 vCPUs (AMD EPYC).", "Our DFT code, r²SCAN single point with band energies (4 atoms, 320 k-points, bands at 4 k-points): 8 s on 4 vCPUs (AMD EPYC).", "Our DFT code, r²SCAN DFPT Γ-point phonons, permittivity and Born charges with their ground state (4 atoms, 144 k-points, 600-point k-mesh for the density and further k-points of its own for the field's response): 31 s on 4 vCPUs (AMD EPYC).", "pydefect, finite-size charge corrections, 12 runs: 2 to 3 s each on 4 vCPUs (AMD EPYC), summing to 27 s.", "Its runs, timed or not, include those on the perfect crystal, and the semilocal search for the defect's structures."]}}